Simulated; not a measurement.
{"formula": "ScAu6Zn8", "space_group": "R-3", "property": "orbital make-up of the electronic states", "method": {"name": "r²SCAN, with Löwdin's projections of the states", "program": "our DFT code", "known_error": "In our tests on 61 crystals, our DFT code and VASP agreed within 0.05 eV on a centre and 1 point on a share nine times in ten, but another choice of orbitals often changes a share by 10 to 60% of itself, and typically moves a centre by 0.1 eV, or by 0.3 for an early metal's d and 0.7 for a metal's p."}, "notes": ["Our DFT code projects the states on free atoms' orbitals, made orthogonal by Löwdin's method, and our own script averages over energy, so counts and shares are approximate.", "A shell's centre is the mean energy of the middle 80% of its filled states, over all its element's atoms, and its marks are the means around their 10% and 90% points. Its count includes its share of the bonds, so a formally empty shell has one too.", "In our tests against measurement (in arXiv:1505.05245 and arXiv:2007.11150), r²SCAN put the d states of Zn and Cd 1.6 to 3.2 eV too high.", "Energies are from the Fermi level, and states are counted down to −12 eV, or −17 for Sc 3d and Zn 3d. A shell may have gaps between its marks, so its centre is a mean and needn't be a level. Weight in a distant band can pull a mark far out, and the centre too.", "Densities of states are of both spins, and are converged to about 5%, except beside narrow peaks and in dips. Those at the Fermi level are averaged over about 0.1 eV, so beside a steep edge they take in its tail.", "The d shell of Sc is wide enough to take in part of the neighbours' states, so its weight in the filled states and at the Fermi level can be too high.", "These states are calculated without spin–orbit coupling, which would split Au 5d."], "caution": "Some of these results are doubtful; see the notes after them.", "values": {"filled_shells": {"Sc 3d": {"electrons_per_atom": 2.0, "centre_eV": -2.88, "lower_mark_eV": -6.7, "upper_mark_eV": -0.3}, "Au 5d": {"electrons_per_atom": 9.7, "centre_eV": -5.24, "lower_mark_eV": -7.1, "upper_mark_eV": -4.0}, "Zn 3d": {"electrons_per_atom": 10.0, "centre_eV": -7.5, "lower_mark_eV": -8.0, "upper_mark_eV": -6.5}}, "states_at_the_fermi_level_per_eV_per_atom": 0.3, "mean_states_per_eV_per_atom_in_ranges_from_the_fermi_level": {"−1.5 to 0 eV": 0.31, "−0.3 to 0 eV": 0.3, "0 to 0.3 eV": 0.28, "0 to 1.5 eV": 0.32}, "shares_at_the_fermi_level_percent": {"Sc 3d": 14, "Au 5d": 7, "Zn 3d": 1, "the rest": 79}, "states_at_the_fermi_level_per_eV_per_atom_of_its_element": {"Sc 3d": 0.61, "Au 5d": 0.049, "Zn 3d": 0.006}}, "structure": {"cell": {"a": 7.587, "c": 15.97}, "sites": [["Sc", "3a", 0, 0, 0], ["Au", "18f", 0.0017, 0.3448, 0.0553], ["Zn", "6c", 0, 0, 0.3332], ["Zn", "18f", 0.0004, 0.3222, 0.8811]], "relaxed_in": "r²SCAN", "starting_structure": "a calculated one from the Alexandria database"}, "ground_state": {"method": "r²SCAN", "program": "our DFT code", "energy_above_hull_meV_per_atom": 55, "magnetic_order": "none"}, "notes_on_the_results": {"notes": ["Within 1.5 eV of the Fermi level the density of states, per eV and atom and averaged over about 0.1 eV, is highest (0.49) at the upper end of that range. Within 1.5 eV of the Fermi level it is lowest (0.24) at +0.45 eV.", "The rest of the states lies in shells that aren't named, such as most elements' outer s, or in no orbital, as between the atoms. At the Fermi level it is so large that the named shells are a poor description. Most metals' empty p shells aren't projected on, so their neighbours' counts and shares take in part of that weight."]}, "run_times": {"this_property": ["Our DFT code, r²SCAN single point with density of states (15 atoms, 6×6×6 k-mesh, 11×11×11 k-mesh for the density of states): 45 s on 16 vCPUs (Intel Xeon)."]}}